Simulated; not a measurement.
{"formula": "Ca2PtIn8", "space_group": "P4/mmm", "property": "orbital make-up of the electronic states", "method": {"name": "r²SCAN, with Löwdin's projections of the states", "program": "our DFT code", "known_error": "In our tests on 61 crystals, our DFT code and VASP agreed within 0.05 eV on a centre and 1 point on a share nine times in ten, but another choice of orbitals often changes a share by 10 to 60% of itself, and typically moves a centre by 0.1 eV, or by 0.3 for an early metal's d and 0.7 for a metal's p."}, "notes": ["Our DFT code projects the states on free atoms' orbitals, made orthogonal by Löwdin's method, and our own script averages over energy, so counts and shares are approximate.", "A shell's centre is the mean energy of the middle 80% of its filled states, over all its element's atoms, and its marks are the means around their 10% and 90% points. Its count includes its share of the bonds, so a formally empty shell has one too.", "Energies are from the Fermi level, and states are counted down to −12 eV, or −17 for In 5s and In 5p. A shell may have gaps between its marks, so its centre is a mean and needn't be a level. Weight in a distant band can pull a mark far out, and the centre too.", "Densities of states are of both spins, and are converged to about 5%, except beside narrow peaks and in dips. Those at the Fermi level are averaged over about 0.1 eV, so beside a steep edge they take in its tail.", "The rest of the states lies in shells that aren't named, such as most elements' outer s, or in no orbital, as between the atoms. Most metals' empty p shells aren't projected on, so their neighbours' counts and shares take in part of that weight.", "The empty d shell of Ca is projected on for the shares, and not for the counts.", "The d shell of Ca is wide enough to take in part of the neighbours' states, so its weight at the Fermi level can be too high.", "These states are calculated without spin–orbit coupling, which would split In 5p and Pt 5d."], "values": {"filled_shells": {"Pt 5d": {"electrons_per_atom": 9.0, "centre_eV": -3.76, "lower_mark_eV": -5.2, "upper_mark_eV": -2.2}, "In 5s": {"electrons_per_atom": 1.2, "centre_eV": -5.42, "lower_mark_eV": -8.4, "upper_mark_eV": -1.6}, "In 5p": {"electrons_per_atom": 2.1, "centre_eV": -3.09, "lower_mark_eV": -7.2, "upper_mark_eV": -0.6}}, "states_at_the_fermi_level_per_eV_per_atom": 0.35, "mean_states_per_eV_per_atom_in_ranges_from_the_fermi_level": {"−1.5 to 0 eV": 0.41, "−0.3 to 0 eV": 0.35, "0 to 0.3 eV": 0.41, "0 to 1.5 eV": 0.41}, "shares_at_the_fermi_level_percent": {"In 5p": 57, "Ca 3d": 17, "In 5s": 17, "Pt 5d": 5, "the rest": 4}, "states_at_the_fermi_level_per_eV_per_atom_of_its_element": {"Ca 3d": 0.34, "Pt 5d": 0.18, "In 5s": 0.082, "In 5p": 0.28}}, "structure": {"cell": {"a": 4.71, "c": 12.095}, "sites": [["Ca", "2g", 0, 0, 0.3083], ["Pt", "1a", 0, 0, 0], ["In", "2e", 0, 0.5, 0.5], ["In", "2h", 0.5, 0.5, 0.3029], ["In", "4i", 0, 0.5, 0.1249]], "relaxed_in": "r²SCAN", "starting_structure": "a calculated one from the Alexandria database"}, "ground_state": {"method": "r²SCAN", "program": "our DFT code", "energy_above_hull_meV_per_atom": 20, "magnetic_order": "none"}, "notes_on_the_results": {"notes": ["Within 1.5 eV of the Fermi level the density of states, per eV and atom and averaged over about 0.1 eV, is highest (0.55) at +1.25 eV. Within 1.5 eV of the Fermi level it is lowest (0.33) at −0.45 eV."]}, "run_times": {"this_property": ["Our DFT code, r²SCAN single point with density of states, 2 runs (11 atoms, 192 k-points, 1,176-point k-mesh for the density of states): 21 to 26 s each on 16 vCPUs (AMD EPYC).", "Of these, the runs added for the analysis of the shells (methods run: r²SCAN) used 5.6 vCPU-minutes.", "Of these, the runs added for the analysis of the Fermi level (methods run: r²SCAN) used 6.9 vCPU-minutes.", "A calculation may also rest on runs that weren't added for it."]}}